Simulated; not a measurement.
{"formula": "Pd2ZrTe4", "space_group": "Cmcm", "property": "optical response and colour of a metal", "method": {"name": "r²SCAN", "program": "dft", "known_error": "In our tests on 21 metals, its reflectance near 633 nm missed the measured one by 4 percentage points in the median, but by 19 to 28 in copper, TiN and AuAl₂, and in an earlier test by 38 in VN."}, "notes": ["The spectrum is that of independent particles, without local fields or spin–orbit coupling. The free electrons' damping isn't calculated, but taken as 0.1 eV. The transitions between bands are smeared by 0.1 eV, and their lifetimes, which would smooth peaks and dips, are left out.", "A reflectance is a flat surface's at normal incidence, and the colour is that of its mirror reflection in daylight. They and ε are means over polarisations. The film is free-standing and has that mean ε, and the sunlight is AM1.5G. The sphere is far smaller than the wavelength, and a value for a range is a mean over photon energy.", "The lowest plasmon is taken as the first energy at which ε₁ rises through zero with an ε₂ under 2, or under 5 if that zero is sharp. The strongest peak of energy loss can lie far higher. Over 8 eV ε₁ often grazes zero, so the plasmon can be many eV wide, and another zero could have counted. Its energy hasn't been tested against measurement."], "values": {"unscreened_plasma_energy_of_free_electrons_eV": 1.87, "least_unscreened_plasma_energy_over_polarisations_eV": 1.58, "polarisation_of_plasmon_and_onset": "along c", "lowest_plasmon_eV": 17.15, "interband_onset_eV": null, "reflectance_percent": {"450 nm": 48, "550 nm": 56, "633 nm": 58, "650 nm": 59}, "permittivity_at_633_nm": {"ε1": -4.0, "ε2": 21}, "interband_ε2": {"0.5 eV": 41, "0.75 eV": 51, "1 eV": 53, "1.25 eV": 45, "1.5 eV": 31, "2 eV": 20, "3 eV": 12, "5 eV": 5.6}, "plasmonic_quality_−ε1/ε2_at_633_nm": 0.19, "colour_CIELAB": {"L*": 80, "a*": 0, "b*": 7, "C*": 7}, "sunlight_absorbed_by_an_opaque_piece_percent": 41, "daylight_through_a_10_nm_film_percent": 26, "width_of_hyperbolic_range_eV": 0.0, "absorption_of_a_small_sphere_in_water_um2_per_um3": {"400 to 700 nm": 18, "700 to 1350 nm": 4.0}, "mean_interband_ε2_from_800_to_2500_nm": 46}, "structure": {"cell": {"a": 3.915, "b": 13.515, "c": 13.094}, "sites": [["Pd", "8f", 0, 0.3669, 0.072], ["Zr", "4c", 0, 0.1203, 0.25], ["Te", "4a", 0, 0, 0], ["Te", "4c", 0, 0.4601, 0.25], ["Te", "8f", 0, 0.2844, 0.6131]], "relaxed_in": "r²SCAN", "starting_structure": "a calculated one from the Alexandria database"}, "ground_state": {"method": "r²SCAN", "program": "dft", "energy_above_hull_meV_per_atom": 109, "magnetic_order": "none"}, "notes_on_the_results": {"notes": ["The free electrons' plasma energy is 1.87 eV (1.8 along a, 1.6 along b and 2.2 along c). The plasmon is given for light polarised along c, where the crystal conducts best. That polarisation's ε₁ first rises through zero at 0.29 eV, but with an ε₂ of 54 that is too damped to count as a plasmon. The lowest zero that is sharp, or has little loss, is the plasmon at 17.15 eV.", "Up to 8 eV, the mean ε₂ of the transitions between bands has a local peak of 53 at 1.0 eV. For light polarised along c, the ε₂ of the transitions between bands is already over 1 at 0.3 eV, the lowest energy that is looked at, so no onset is given. A clear window, in which it stays under 1 just above the plasmon, is looked for only where the plasmon lies under 5 eV.", "At 633 nm, depending on the polarisation, it reflects 59% along a, 61% along b and 55% along c, a contrast of 6 points.", "The absorption of a small sphere of it in water has no strong, clear peak between 0.5 and 5 eV, but rises to 67 μm² per μm³ by 5 eV. The sphere's plasmon needs ε₁ near −3.5 and a small ε₂.", "From 4.78 eV to 5.74 eV, ε₁ is negative for one polarisation and positive for another, and that is the widest of several such stretches. But to count as hyperbolic it has to be larger in size than ε₂ in both, and no such range is 0.05 eV wide. Within that stretch it comes nearest at 5.49 eV, where ε is −0.91 + 6.0i along a, 1.1 + 7.0i along b and 0.21 + 6.3i along c."]}, "run_times": {"this_property": ["r²SCAN single point with independent-particle optics (14 atoms, 192 k-points, 239 bands, k·p interpolation between the k-points): 9.3 min on 4 vCPUs (Intel Xeon)."]}}